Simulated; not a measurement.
{"title": "Inhibitor's displacement, on hydroxylated α-Al₂O₃(0001), with 15.3 bridging OH per nm²: first SiMe₃(NMe₂) binds at O–H and loses NMe₂ as HNMe₂; and in this step NH₃ displaces the grafted silyl group, which leaves with NH₂", "sort": "inhibitor's displacement", "process": "Steps of this sort occur in area-selective deposition. These molecules and this surface are one of many combinations that were calculated for comparison, and need not be a working process.", "equation": "O–SiMe₃* + NH₃ → O–H* + SiMe₃(NH₂)", "notation": "A star marks what is bound to the surface. The atoms before a grafted atom count the surface's hydrogens that its ligands have taken, and it may be bonded to more. Me is methyl and NMe₂ is dimethylamido.", "surface": "hydroxylated α-Al₂O₃(0001), with 15.3 bridging OH per nm², carrying the product of O–H* + SiMe₃(NMe₂) → O–SiMe₃* + HNMe₂. Its Si atom is bonded to one O of the face's own", "molecules": ["SiMe₃(NMe₂), (dimethylamino)trimethylsilane (DMATMS)", "NH₃, ammonia"], "series": [{"series": "on several surfaces: first SiMe₃(NMe₂) binds at X–H and loses NMe₂ as HNMe₂; and in this step NH₃ displaces the grafted silyl group, which leaves with NH₂", "what_changes": "the surface", "here": "hydroxylated α-Al₂O₃(0001), with 15.3 bridging OH per nm²"}, {"series": "on hydroxylated α-Al₂O₃(0001), with 15.3 bridging OH per nm²: first SiMe₃(NMe₂) binds at O–H and loses NMe₂ as HNMe₂; and in this step HY displaces the grafted silyl group, which leaves with Y", "what_changes": "the molecule HY", "here": "NH₃"}], "method": {"slab": "The slab was cut from the bulk crystal, with 4 Al–O₃–Al layers, of which the lowest is held. Each outer Al was replaced by three H. Its back is bare and relaxed. The cell has r²SCAN+rVV10's own lattice constants. For this record DFT relaxed all but the 35 held atoms of the slab's 166 (Al₄₉SiC₃H₂₉O₈₄), in a periodic cell of 12.58 by 12.58 Å at 120° (1.37 nm²) that is 25 Å high.", "dft": "Plane-wave PAW DFT in our DFT code, with a cutoff of 540 eV (around which the plane waves fade out), the Γ point alone, Gaussian smearing of 0.01 eV and a dipole correction. Each gas is one molecule in a box, at the same cutoff. Structures were converged on r²SCAN+rVV10's own forces, to 0.03 eV/Å unless a doubt says otherwise, by our optimiser, in which a learned potential only chooses the next point. Each energy is then a single point with a search for lower electronic states, magnetic ones included. The values in HSE06-D3(BJ), rev-vdW-DF2, RPBE and ωB97M-V are such single points on r²SCAN+rVV10's structures, and not those methods' own minima or saddles. RPBE has no dispersion term, so can put a state that dispersion binds, as it does a large adsorbed molecule, far too high.", "search": "Paths were searched with the potential PET-MAD (PET-MAD-S 1.6, learned from r²SCAN without spin), with D3(BJ) added. From 1 choice of reacting atoms it relaxed 288 poses with the bonds half made, tried to climb from 38 of them to saddles, and drove the bonds from 20 other starts, and found 16 paths, repeats included. A second learned potential made 171 further searches for saddles and relaxed 200 poses of the adsorbed gas. 7 of the lowest paths were then tried in DFT. The record gives one that runs downhill from the gas if there is one, and otherwise the lowest, preferring those without side reactions. Each saddle has a negative curvature in DFT, and was followed down on both sides. A lower path, or another reaction altogether, may exist. Any barrier between the gas and the path's start wasn't searched for in DFT.", "zero_point_terms": "They are harmonic, from the vibrations of 20 atoms at and around the reacting bonds, with all the others held. Each is for r²SCAN+rVV10's own states, and needn't suit a method whose value is between others.", "warnings": "The optimiser's points go through the program's interface for dynamics, which can warn of a trajectory's energy whenever the search jumps to an unrelated structure. A real change of electronic state at a given structure shows against its single point, and is then listed as a doubt."}, "known_errors": ["This sort of step hasn't been checked against measurements. Where 17 of our saddles' energies from the gas were set against experiments, mostly for small molecules on silicon and metals, r²SCAN+rVV10 was off by 0.38 eV on average (70% of their mean size), and too low in 16. On the same structures the error was 0.30 eV (55%) in rev-vdW-DF2, 0.28 eV (51%) in RPBE.", "In 97 random steps of this kind, searched with one potential, a second search with twice the tries found a path more than 0.1 eV lower, or one with no barrier, in 16, where barriers averaged 0.9 eV. Three slower ones hadn't ended, and neither search can find a mechanism that wasn't among its routes.", "On our structures, mostly of non-metals, VASP's single points repeated 133 of r²SCAN+rVV10's barriers to 0.008 eV on average (1% of their mean size), and 159 reaction energies to 0.012 eV (1%). A finer k-mesh moved such values by under 0.01 eV on average (under 1%), and by 0.17 eV at most.", "Energies are electronic ones, extrapolated to no smearing, with no zero-point, thermal or entropy terms and no spin–orbit coupling. They hold for this slab and coverage, and the slab's size wasn't varied for this case."], "reacting_bonds": {"site_and_mechanism": "across the silyl group's Si–O bond", "bonds_to_form": ["H168–O114", "Si154–N167"], "bonds_to_break": ["Si154–O114"], "bonds_free_to_break_or_stay": ["H168–N167"]}, "outcome": "One saddle was found on the path.", "values": [{"quantity": "barrier", "definition": "The energy of the saddle less that of the adsorbed complex. The path itself starts 0.32 eV above the latter, and no barrier between those two was calculated.", "eV": {"r²SCAN+rVV10": 2.23, "HSE06-D3(BJ)": 2.26, "rev-vdW-DF2": 2.08, "RPBE": 2.15, "ωB97M-V": 2.36}, "agreement": "The slab's 4 methods with dispersion span 0.28 eV, or 13% of r²SCAN+rVV10's value.", "zero_point_term_to_add_eV": {"r²SCAN+rVV10": 0.04}}, {"quantity": "saddle's energy from the gas", "definition": "The energy of the saddle less that of the reactants apart. It's negative where the saddle lies below the gas's level.", "eV": {"r²SCAN+rVV10": 1.73, "HSE06-D3(BJ)": 1.77, "rev-vdW-DF2": 1.61, "RPBE": 2.08, "ωB97M-V": 1.88}, "agreement": "The slab's 4 methods with dispersion agree on the sign, and span 0.27 eV, or 16% of r²SCAN+rVV10's value. RPBE, without dispersion, has the same sign as r²SCAN+rVV10.", "zero_point_term_to_add_eV": {"r²SCAN+rVV10": 0.12}}, {"quantity": "reverse barrier", "definition": "The energy of the saddle less that of the path's end.", "eV": {"r²SCAN+rVV10": 1.89, "HSE06-D3(BJ)": 1.94, "rev-vdW-DF2": 1.81, "RPBE": 2.4, "ωB97M-V": 1.92}, "agreement": "The slab's 4 methods with dispersion span 0.13 eV, or 7% of r²SCAN+rVV10's value.", "zero_point_term_to_add_eV": {"r²SCAN+rVV10": 0.07}}, {"quantity": "adsorption energy", "definition": "The energy of the adsorbed complex less that of the reactants apart. It's negative where the gas binds, before it reacts. Only places near the reacting sites were searched.", "eV": {"r²SCAN+rVV10": -0.5, "HSE06-D3(BJ)": -0.49, "rev-vdW-DF2": -0.47, "RPBE": -0.07, "ωB97M-V": -0.48}, "agreement": "The slab's 4 methods with dispersion agree on the sign, and span 0.03 eV, or 6% of r²SCAN+rVV10's value. RPBE, without dispersion, has the same sign as r²SCAN+rVV10.", "zero_point_term_to_add_eV": {"r²SCAN+rVV10": 0.08}}, {"quantity": "reaction energy", "definition": "The energy of the products apart less that of the reactants apart. It's negative where the step releases energy. The surface after was relaxed from this path's end, and may not be in its lowest form.", "eV": {"r²SCAN+rVV10": 0.58, "HSE06-D3(BJ)": 0.66, "rev-vdW-DF2": 0.51, "RPBE": -0.26, "ωB97M-V": 0.69}, "agreement": "The slab's 4 methods with dispersion agree on the sign, and span 0.18 eV, or 31% of r²SCAN+rVV10's value. RPBE, without dispersion, has the opposite sign to r²SCAN+rVV10.", "zero_point_term_to_add_eV": {"r²SCAN+rVV10": -0.02}}, {"quantity": "reaction energy before anything leaves", "definition": "The energy of the path's end less that of the reactants apart.", "eV": {"r²SCAN+rVV10": -0.16, "HSE06-D3(BJ)": -0.18, "rev-vdW-DF2": -0.2, "RPBE": -0.32, "ωB97M-V": -0.04}, "agreement": "The slab's 4 methods with dispersion agree on the sign, and span 0.16 eV, or 100% of r²SCAN+rVV10's value. RPBE, without dispersion, has the same sign as r²SCAN+rVV10.", "zero_point_term_to_add_eV": {"r²SCAN+rVV10": 0.05}}, {"quantity": "desorption energy of what leaves", "definition": "The energy of the products apart less that of the path's end. It includes the surface's relaxation afterwards, and no barrier to it was searched for.", "eV": {"r²SCAN+rVV10": 0.74, "HSE06-D3(BJ)": 0.83, "rev-vdW-DF2": 0.71, "RPBE": 0.06, "ωB97M-V": 0.73}, "agreement": "The slab's 4 methods with dispersion agree on the sign, and span 0.12 eV, or 16% of r²SCAN+rVV10's value. RPBE, without dispersion, has the same sign as r²SCAN+rVV10.", "zero_point_term_to_add_eV": {"r²SCAN+rVV10": -0.07}}], "rate_constants": {"about": "log₁₀ of rates in s⁻¹ over one saddle at one site, by harmonic transition-state theory. Each takes its method's energies, and r²SCAN+rVV10's quantum vibrations of the atoms that the zero-point terms cover, with those under 50 cm⁻¹ raised to that. The spread is that of the methods with dispersion. It isn't the whole error, since tunnelling, other paths, anharmonic motion and the other atoms' entropy are left out. None is given where a barrier is too low for the theory, or from a molecule that the method binds by under 3kT. They haven't been checked against measurements, and aren't rates of growth or etching.", "tables": [{"of": "From the gas over the saddle. It's for a free site and an ideal gas at 1 Torr, and holds while adsorbed molecules mostly desorb again. None is given where they would mostly fill the site.", "rates": [{"celsius": 100, "log10_per_second": {"r²SCAN+rVV10": -22.9, "HSE06-D3(BJ)": -23.5, "rev-vdW-DF2": -21.4, "RPBE": -27.7, "ωB97M-V": -25.0}, "spread_in_decades": 3.6}, {"celsius": 200, "log10_per_second": {"r²SCAN+rVV10": -17.7, "HSE06-D3(BJ)": -18.2, "rev-vdW-DF2": -16.5, "RPBE": -21.5, "ωB97M-V": -19.4}, "spread_in_decades": 2.9}, {"celsius": 300, "log10_per_second": {"r²SCAN+rVV10": -14.3, "HSE06-D3(BJ)": -14.7, "rev-vdW-DF2": -13.3, "RPBE": -17.4, "ωB97M-V": -15.7}, "spread_in_decades": 2.4}, {"celsius": 400, "log10_per_second": {"r²SCAN+rVV10": -11.9, "HSE06-D3(BJ)": -12.2, "rev-vdW-DF2": -11.1, "RPBE": -14.6, "ωB97M-V": -13.1}, "spread_in_decades": 2.0}]}, {"of": "From the adsorbed complex over the saddle. The molecule can desorb instead, so this doesn't rank gases by how readily they react.", "rates": [{"celsius": 100, "log10_per_second": {"r²SCAN+rVV10": -18.8, "HSE06-D3(BJ)": -19.1, "rev-vdW-DF2": -16.7, "RPBE": null, "ωB97M-V": -20.5}, "spread_in_decades": 3.8}, {"celsius": 200, "log10_per_second": {"r²SCAN+rVV10": -12.3, "HSE06-D3(BJ)": -12.7, "rev-vdW-DF2": -10.7, "RPBE": null, "ωB97M-V": -13.7}, "spread_in_decades": 3.0}, {"celsius": 300, "log10_per_second": {"r²SCAN+rVV10": -8.2, "HSE06-D3(BJ)": -8.4, "rev-vdW-DF2": -6.8, "RPBE": null, "ωB97M-V": -9.3}, "spread_in_decades": 2.5}, {"celsius": 400, "log10_per_second": {"r²SCAN+rVV10": -5.3, "HSE06-D3(BJ)": -5.5, "rev-vdW-DF2": -4.1, "RPBE": null, "ωB97M-V": -6.2}, "spread_in_decades": 2.1}]}, {"of": "Backwards from the path's end over the saddle. The molecule can desorb instead, so this doesn't rank gases by how readily they react.", "rates": [{"celsius": 100, "log10_per_second": {"r²SCAN+rVV10": -15.3, "HSE06-D3(BJ)": -16.1, "rev-vdW-DF2": -14.3, "RPBE": null, "ωB97M-V": -15.8}, "spread_in_decades": 1.8}, {"celsius": 200, "log10_per_second": {"r²SCAN+rVV10": -9.8, "HSE06-D3(BJ)": -10.4, "rev-vdW-DF2": -9.0, "RPBE": null, "ωB97M-V": -10.1}, "spread_in_decades": 1.4}, {"celsius": 300, "log10_per_second": {"r²SCAN+rVV10": -6.2, "HSE06-D3(BJ)": -6.7, "rev-vdW-DF2": -5.6, "RPBE": null, "ωB97M-V": -6.5}, "spread_in_decades": 1.1}, {"celsius": 400, "log10_per_second": {"r²SCAN+rVV10": -3.7, "HSE06-D3(BJ)": -4.1, "rev-vdW-DF2": -3.2, "RPBE": null, "ωB97M-V": -4.0}, "spread_in_decades": 0.9}]}]}, "notes": ["Where two minima follow each other on the path, the saddle between them wasn't located. They can differ in conformation or in bonding.", "A separate search over sites and conformers found no product of this equation alone that lies more than 0.05 eV below this path's."], "states": {"about": "All of these are r²SCAN+rVV10's, unless a key names another method. An atom's number is its place in the cell, and a bonded neighbour is any atom within about 1.3 times the sum of the covalent radii, which at a saddle can be a mere contact. Energies count from the surface before the step, with any arriving gas far away. An imaginary wavenumber is from DFT's curvature along a direction that the optimiser's model gave, so its size is a lower limit. Stiff vibrations are the harmonic ones above 1300 cm⁻¹, of the atoms around the reacting bonds alone. A slab's gap and edges are those of the whole thin slab at its k-points, surface states and underside included, so they aren't the material's own. Where a molecule has no bound empty level, its LUMO is a state of its box. The dipole is the whole cell's, and is positive where its positive end is on top.", "in_order": [{"state": "the surface before the step", "is": "a minimum", "lengths_Å": {"Si154–O114": 1.65}, "bonded_neighbours_Å": {"O114": "Si154 1.65, Al110 1.85, Al100 2.07", "Si154": "O114 1.65, C163 1.88, C159 1.88, C155 1.89"}, "bader_charges_e": {"O114": -1.7, "Si154": 3.05}, "gap_eV": {"r²SCAN+rVV10": 5.03, "HSE06-D3(BJ)": 5.72}, "band_edges_from_the_vacuum_eV": {"r²SCAN+rVV10": {"highest_filled": -5.69, "lowest_empty": -0.66}, "HSE06-D3(BJ)": {"highest_filled": -6.45, "lowest_empty": -0.73}}, "dipole_e_Å": 0.74}, {"state": "the arriving gas", "is": "a molecule of NH₃", "lengths_Å": {"H168–N167": 1.01}, "stiff_vibrations_per_cm": [1670, 1671, 3475, 3592, 3594], "bonded_neighbours_Å": {"N167": "H170 1.01, H168 1.01, H169 1.01", "H168": "N167 1.01"}, "bader_charges_e": {"N167": -1.05, "H168": 0.35}, "homo_lumo_gap_eV": {"r²SCAN+rVV10": 6.23, "HSE06-D3(BJ)": 6.76}}, {"state": "the adsorbed complex", "is": "a minimum off the path, the lowest that was found with the gas whole, which may lie at another site", "energy_eV": -0.5, "lengths_Å": {"H168–N167": 1.02, "N167–H145": 1.94, "H168–O133": 2.01}, "bonded_neighbours_Å": {"O133": "H148 0.97, Al107 1.82, Al105 1.94", "H145": "O126 0.97", "N167": "H169 1.01, H170 1.01, H168 1.02", "H168": "N167 1.02"}, "bader_charges_e": {"O133": -1.49, "H145": 0.61, "N167": -1.13, "H168": 0.42, "sum over the atoms from the gas": 0.02}, "gap_eV": {"r²SCAN+rVV10": 4.92, "HSE06-D3(BJ)": 5.6}, "dipole_e_Å": 0.84}, {"state": "the path's start", "is": "a minimum", "energy_eV": -0.18, "lengths_Å": {"H168–O114": 5.2, "Si154–N167": 5.07, "Si154–O114": 1.67, "H168–N167": 1.02}}, {"state": "the saddle", "is": "a saddle", "energy_eV": 1.73, "lengths_Å": {"H168–O114": 2.45, "Si154–N167": 1.88, "Si154–O114": 2.34, "H168–N167": 1.04}, "angles_deg": {"Si154–O114–H168": 61, "N167–H168–O114": 87, "O114–Si154–N167": 75, "H168–N167–Si154": 109}, "imaginary_wavenumber_per_cm": 159, "bonded_neighbours_Å": {"O114": "Al110 1.83, Al100 2.02", "Si154": "C163 1.88, C155 1.89, C159 1.92, N167 1.88", "N167": "H169 1.01, H170 1.03, H168 1.04, Si154 1.88", "H168": "N167 1.04"}, "bader_charges_e": {"O114": -1.6, "Si154": 2.94, "N167": -1.39, "H168": 0.5}, "gap_eV": {"r²SCAN+rVV10": 4.91, "HSE06-D3(BJ)": 5.55}, "dipole_e_Å": 0.68}, {"state": "intermediate 1", "is": "a minimum", "energy_eV": 0.95, "lengths_Å": {"H168–O114": 2.23, "Si154–N167": 1.84, "Si154–O114": 3.37, "H168–N167": 1.05}}, {"state": "the path's end", "is": "a minimum", "energy_eV": -0.16, "lengths_Å": {"H168–O114": 0.99, "Si154–N167": 1.74, "Si154–O114": 3.76, "H168–N167": 1.78}, "bonded_neighbours_Å": {"O114": "H168 0.99, Al110 1.84, Al100 1.96", "Si154": "N167 1.74, C163 1.86, C155 1.87, C159 1.87", "N167": "H169 1.01, H170 1.01, Si154 1.74", "H168": "O114 0.99"}, "bader_charges_e": {"O114": -1.5, "Si154": 3.02, "N167": -1.56, "H168": 0.61}, "gap_eV": {"r²SCAN+rVV10": 5.17, "HSE06-D3(BJ)": 5.83}, "dipole_e_Å": 0.63}, {"state": "the surface after the step", "is": "a minimum", "lengths_Å": {"H168–O114": 0.96}, "stiff_vibrations_per_cm": [3812], "bonded_neighbours_Å": {"O114": "H168 0.96, Al110 1.85, Al100 2.00", "H168": "O114 0.96"}, "bader_charges_e": {"O114": -1.43, "H168": 0.58}, "gap_eV": {"r²SCAN+rVV10": 5.34, "HSE06-D3(BJ)": 6.07}, "band_edges_from_the_vacuum_eV": {"r²SCAN+rVV10": {"highest_filled": -6.0, "lowest_empty": -0.65}, "HSE06-D3(BJ)": {"highest_filled": -6.76, "lowest_empty": -0.69}}, "dipole_e_Å": 0.51}, {"state": "the leaving gas", "is": "a molecule of SiC₃H₁₁N", "lengths_Å": {"Si154–N167": 1.73}, "bonded_neighbours_Å": {"Si154": "N167 1.73, C159 1.87, C155 1.87, C163 1.88", "N167": "H170 1.01, H169 1.01, Si154 1.73"}, "bader_charges_e": {"Si154": 3.02, "N167": -1.55}, "homo_lumo_gap_eV": {"r²SCAN+rVV10": 5.62, "HSE06-D3(BJ)": 6.0}}]}, "structures": {"about": "Positions in Å of the reacting groups and the atoms that hold them, with the vacuum along +z. The slab is periodic in its plane, so two bonded atoms may be printed a cell apart. The minima and saddles are r²SCAN+rVV10's.", "the path's start": "Al100 1.82 5.15 11.41; Al110 2.69 7.79 11.77; O114 1.61 6.72 12.84; Si154 1.69 6.67 14.52; C155 1.39 4.97 15.28; H156 2.07 4.19 14.92; H157 1.59 5.10 16.35; H158 0.35 4.62 15.22; C159 3.29 7.26 15.27; H160 3.15 7.28 16.36; H161 3.55 8.26 14.93; H162 4.14 6.60 15.06; C163 0.34 7.73 15.27; H164 -0.66 7.43 14.96; H165 0.46 8.80 15.08; H166 0.39 7.59 16.36; N167 5.61 3.62 15.51; H168 5.25 3.44 14.58; H169 6.62 3.64 15.45; H170 5.29 4.53 15.83", "the saddle": "Al100 1.78 5.21 11.48; Al110 2.63 7.75 11.82; O114 1.51 6.70 12.82; Si154 1.44 6.72 15.15; C155 0.78 5.01 15.61; H156 1.42 4.16 15.34; H157 0.66 4.98 16.70; H158 -0.21 4.84 15.19; C159 2.14 7.58 16.72; H160 2.83 6.96 17.31; H161 1.35 7.92 17.40; H162 2.70 8.48 16.43; C163 -0.12 7.76 15.10; H164 -0.88 7.40 14.41; H165 0.04 8.83 14.94; H166 -0.50 7.62 16.12; N167 3.21 6.21 14.74; H168 3.18 5.42 14.07; H169 3.71 5.96 15.59; H170 3.72 6.95 14.24", "the path's end": "Al100 1.80 5.18 11.40; Al110 2.70 7.80 11.73; O114 1.50 6.71 12.59; Si154 1.39 6.87 16.35; C155 -0.09 5.75 16.09; H156 0.20 4.69 16.17; H157 -0.86 5.92 16.85; H158 -0.55 5.90 15.11; C159 2.03 6.65 18.09; H160 2.30 5.61 18.29; H161 1.28 6.94 18.84; H162 2.92 7.26 18.26; C163 0.98 8.66 16.03; H164 0.57 8.81 15.03; H165 1.87 9.28 16.12; H166 0.25 9.03 16.76; N167 2.55 6.42 15.13; H168 1.82 6.53 13.51; H169 2.91 5.47 15.08; H170 3.28 7.06 14.87"}, "run_times": ["search for the lowest product with the learned potential PET-MAD and D3(BJ), 2 runs (170 to 176 atoms): 280 to 806 s each on 16 vCPUs (AMD EPYC, Intel Xeon).", "first guesses at the step's saddles with the learned potential PET-MAD and D3(BJ), 2 runs (170 to 176 atoms): 405 to 708 s each on 16 vCPUs (AMD EPYC, Intel Xeon).", "relaxations with a learned potential, and not DFT, 3 runs (154 to 170 atoms): 24 to 87 s each on one shared H100.", "checks of the proposed structures with the learned potential PET-MAD and D3(BJ), 3 runs (170 to 176 atoms): 69 to 366 s each on 8 vCPUs (AMD EPYC, Intel Xeon).", "r²SCAN+rVV10 relaxation in our DFT code, with the learned potential PET-MAD choosing the steps, 14 runs (154 to 170 atoms): 34 to 89 s each on 16 vCPUs (AMD EPYC).", "r²SCAN+rVV10 single point in our DFT code, with a search for lower electronic states, 18 runs (154 to 170 atoms): 46 to 101 s each on 16 vCPUs (AMD EPYC, Intel Xeon).", "r²SCAN+rVV10 relaxation of a molecule in our DFT code, with the learned potential PET-MAD choosing the steps, 3 runs (4 to 22 atoms): 14 to 37 s each on 8 vCPUs (AMD EPYC).", "r²SCAN+rVV10 single point of a molecule in our DFT code, with a search for lower electronic states, 3 runs (4 to 22 atoms): 18 to 52 s each on 8 vCPUs (AMD EPYC).", "search for the step's paths with the learned potential PET-MAD and D3(BJ) (170 atoms): 10,812 s on 16 vCPUs (AMD EPYC).", "searches for saddles and their ends with a learned potential, and not DFT, 3 runs (170 atoms): 56 to 747 s each on one shared H100.", "turning groups about their bonds, with no energies: 4 s on 4 vCPUs (AMD EPYC).", "r²SCAN+rVV10 search for saddles and their ends in our DFT code, with the learned potential PET-MAD choosing the steps (170 atoms): 1,984 s on 16 vCPUs (AMD EPYC).", "rev-vdW-DF2 single point of a molecule in our DFT code, with a search for lower electronic states, 2 runs (4 to 16 atoms): 10 to 37 s each on 8 vCPUs (AMD EPYC).", "RPBE single point of a molecule in our DFT code, with a search for lower electronic states, 2 runs (4 to 16 atoms): 6 to 26 s each on 8 vCPUs (AMD EPYC, Intel Xeon).", "HSE06-D3(BJ) single point of a molecule in our DFT code, with a search for lower electronic states, 2 runs (4 to 16 atoms): 11 to 29 s each on 8 vCPUs (AMD EPYC).", "ωB97M-V single point of a molecule in our DFT code, with a search for lower electronic states, 2 runs (4 to 16 atoms): 31 to 172 s each on 8 vCPUs (AMD EPYC, Intel Xeon).", "rev-vdW-DF2 single point in our DFT code, with a search for lower electronic states (166 atoms): 60 s on 16 vCPUs (AMD EPYC).", "RPBE single point in our DFT code, with a search for lower electronic states (166 atoms): 36 s on 16 vCPUs (AMD EPYC).", "HSE06-D3(BJ) single point in our DFT code, with a search for lower electronic states (166 atoms): 13 s on one H200.", "ωB97M-V single point in our DFT code, with a search for lower electronic states (166 atoms): 23 s on one H100.", "rev-vdW-DF2 single points on 4 structures in our DFT code, with a search for lower electronic states (170 atoms): 249 s on 16 vCPUs (AMD EPYC).", "RPBE single points on 4 structures in our DFT code, with a search for lower electronic states (170 atoms): 95 s on 16 vCPUs (AMD EPYC).", "HSE06-D3(BJ) single points on 4 structures in our DFT code, with a search for lower electronic states (170 atoms): 53 s on one H100.", "ωB97M-V single points on 4 structures in our DFT code, with a search for lower electronic states (170 atoms): 81 s on one H200.", "r²SCAN+rVV10 force constants by finite differences in our DFT code, 5 runs (154 to 170 atoms): 204 to 1,274 s each on 16 vCPUs (AMD EPYC).", "r²SCAN+rVV10 force constants by finite differences in our DFT code, 2 runs (4 to 16 atoms): 44 to 391 s each on 8 vCPUs (AMD EPYC)."]}